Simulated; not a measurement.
{"formula": "Ba2YCu3O6", "space_group": "P4/mmm", "property": "surface energy and band edges", "of": {"face": "(0 0 1)", "terminations": ["Cu, with 2 O at 0.17 Å beneath it as cut", "Ba, with O at 0.51 Å beneath it as cut"]}, "method": {"name": "r²SCAN on a slab", "program": "dft"}, "notes": ["The cut breaks 27.0 Ba–O (2.93 Å) bonds per nm², besides 6.8 Cu–O (2.54 Å) contacts, for the two new faces together.", "The slab's two sides differ, so its energy and stress are their means, and any pair of numbers is in the order of the terminations.", "The slab is bare and stoichiometric. A learned potential (PET-OMat) chose its cut.", "The remaining notes are on the crystal's structure and ground state.", "r²SCAN can choose the wrong magnetic order, or give one to a crystal that really has none."], "caution": "Some of these results are doubtful; see the notes after them.", "structure": {"cell": {"a": 3.846, "c": 11.898}, "sites": [["Ba", "2g", 0, 0, 0.3061], ["Y", "1a", 0, 0, 0], ["Cu", "1d", 0.5, 0.5, 0.5], ["Cu", "2h", 0.5, 0.5, 0.1352], ["O", "2h", 0.5, 0.5, 0.3489], ["O", "4i", 0, 0.5, 0.1205]], "relaxed_in": "r²SCAN", "starting_structure": "a calculated one from the Materials Project", "slab": {"atoms": 48, "thickness_A": 23.8, "surface_cell": {"a": 5.44, "b": 5.44, "gamma": 90.0}}}, "values": {"mean_surface_energy_J_per_m2": null, "ionisation_energy_eV": null, "electron_affinity_eV": null}, "ground_state": {"method": "r²SCAN", "program": "dft", "energy_above_hull_meV_per_atom": 0, "magnetic_order": "antiferromagnetic"}, "notes_on_the_results": {"notes": ["As cut, the slab seems to have an electric field inside, from a polar cut or from charge that passes between its sides, and it wasn't relaxed. Another termination of this face needn't have one. Such a field tilts a slab's levels, and makes its energy depend on its thickness. So its figures are unreliable, and none is given as a value.", "The remaining notes are on the crystal's structure and ground state.", "Without a U, the gap in r²SCAN of a compound with moments on an open d shell can be several times too narrow."], "on_the_method": {"known_error": "None applies, since it gives no value."}}, "run_times": {"this_property": ["The learned potential PET-OMat, first guess at the structure, which DFT may not use (24 atoms): 11 s on 4 vCPUs (AMD EPYC).", "The learned potential PET-OMat, screening and relaxations of candidate slabs, 5 runs: from 84 s (at most 96 atoms, 1 face) to 7.6 min (at most 193 atoms, 4 faces) on 16 vCPUs, summing to 18 min.", "r²SCAN relaxation in a fixed cell, 8 runs (spin-polarised, cell with vacuum): from 2.6 min (96 atoms, 6 k-points, 6 steps) to 19 min (144 atoms, 15 k-points, 5 steps) on 16 vCPUs, summing to 87 min.", "r²SCAN single point, 17 runs (spin-polarised): from 18 s (24 atoms, 108 k-points) to 13 min (96 atoms, 32 k-points, cell with vacuum) on 16 vCPUs, summing to 65 min.", "r²SCAN single point, 2 runs (144 atoms, 32 k-points, spin-polarised, cell with vacuum): 17 to 18 min each on 32 vCPUs (Intel Xeon).", "r²SCAN single point with band energies, 2 runs (bands at 15 k-points, spin-polarised, cell with vacuum): 4.0 min (120 atoms, 16 k-points) and 44 min (144 atoms, 32 k-points) on 16 vCPUs.", "r²SCAN single point with band energies, 2 runs (24 atoms, bands at 1 k-point, spin-polarised): 27 s (18 k-points) and 70 s (64 k-points) on 4 vCPUs (Intel Xeon).", "HSE06 single point, 2 runs (spin-polarised): 21 s (24 atoms, 18 k-points) and 14 min (72 atoms, 9 k-points, cell with vacuum) on 16 vCPUs (AMD EPYC).", "HSE06 single point (96 atoms, 9 k-points, spin-polarised, cell with vacuum): 27 min on 32 vCPUs (Intel Xeon).", "HSE06 single point, with its SCF unconverged (96 atoms, 6 k-points, spin-polarised, cell with vacuum): 55 min on 32 vCPUs (Intel Xeon).", "HSE06 single point, out of memory (96 atoms, 6 k-points, spin-polarised, cell with vacuum): 95 s on 16 vCPUs (Intel Xeon).", "Together these used 125 vCPU-hours.", "These runs were for 4 cuts of its faces together."]}}